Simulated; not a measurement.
{"title": "the dangling bond of (*Si)₂(*SiH)Si• taking Br from HBr, on Si(100)-(2×1), with one H on each dimer atom", "sort": "a dangling bond's halogenation", "process": "chemical etching, by neutral molecules or atoms in a vacuum, with no ions, light or solvent", "equation": "(*Si)₂(*SiH)Si• + HBr(g) → (*Si)₂(*SiH)SiBr + H(g)", "notation": "A star marks an atom that is bound to the rest of the solid, a dot a dangling bond, and (g) one molecule or atom in the gas.", "surface": "Si(100)-(2×1), with one H on each dimer atom. On the reacting Si atom, H was taken off, which leaves a dangling bond.", "molecules": ["HBr, hydrogen bromide"], "series": [{"series": "A dangling bond takes a halogen from a molecule (the surface: Si(100)-(2×1), with one H on each dimer atom; the site: 1; the atom's end groups: none; the atom's bonds to the solid: 3)", "what_changes": "the etchant", "here": "HBr"}, {"series": "A dangling bond takes a halogen from a molecule (the etchant: HBr; the atom's end groups: none; the atom's bonds to the solid: 3)", "what_changes": "the surface and its site", "here": "Si(100)-(2×1), with one H on each dimer atom; site 1; (*Si)₂(*SiH)Si"}], "method": {"slab": "The slab was cut from the bulk crystal, with 7 atomic layers and an H-capped back. The lowest 2 layers and their H are held. For this record DFT relaxed all but the 32 held atoms of the slab's 79 (Si₅₆H₂₃), in a periodic cell of 10.87 by 10.87 Å at 90° (1.18 nm²) that is 27.5 Å high. The cell's sides and the held atoms' places were set beforehand, with our DFT code, another plane-wave PAW code.", "dft": "Plane-wave PAW DFT in VASP 6.6.1, with a cutoff of 500 eV, a 2×2 mesh of k-points shifted from Γ by 0.5 and 0.5 of a step, Gaussian smearing of 0.01 eV and a dipole correction. Each gas is one molecule in a box, at the same cutoff. The PAW datasets are VASP's Br_GW, H_GW and Si, whose projectors are applied in real space on slabs. Structures were converged on r²SCAN+rVV10's own forces, to 0.03 eV/Å unless a doubt says otherwise, by our optimiser, in which a learned potential only chooses the next point. Each energy is then a single point from a fresh start, with its total moment held at a whole number. Where a closed shell on a slab had orbitals that polarise easily, or a narrow gap, a start with opposed moments was tried too, and a triplet if that won, if the gap was narrow or, in r²SCAN+rVV10, if one atom had filled and empty levels close together. A molecule with a small gap was tried at other total moments. Other methods began from r²SCAN+rVV10's moments, and on a slab kept an open shell's total. The lowest state is given, and that search can miss a lower one. The values in HSE06-D3(BJ), rev-vdW-DF2 and RPBE are such single points on r²SCAN+rVV10's structures, and not those methods' own minima or saddles. RPBE has no dispersion term, so can put a state that dispersion binds, as it does a large adsorbed molecule, far too high. Short launches in RPBE start each run, seed its spins, and print the charges of r²SCAN+rVV10's orbitals, which they then hold still. Their energies and forces, of which VASP can warn, aren't used. HSE06's exact exchange is on VASP's coarser grid (PRECFOCK = Fast), which by an estimate puts about 1% of such cases off by 0.02 to 0.05 eV, or over 10% of a small value.", "search": "Paths were searched with the potential PET-MAD (PET-MAD-S 1.6, learned from r²SCAN without spin), with D3(BJ) added. From 1 choice of reacting atoms it relaxed 80 poses with the bonds half made, tried to climb from 16 of them to saddles, and drove the bonds from 26 other starts, and found 1 path. One of the lowest paths was then tried in DFT. Each saddle has a negative curvature in DFT, and was followed down on both sides. A lower path, or another reaction altogether, may exist. Any barrier between the gas and the path's start wasn't searched for in DFT. Beside those counts, a second search from 40 new starts, with another learned potential, offered DFT one further path. The path that is given came from it. The lowest product was also sought by a second search, from new starts.", "clusters": "A value “on a cluster” is the slab's in HSE06-D3(BJ), plus the named method's less HSE06-D3(BJ)'s on H10BrSi4, which is cut from each structure around the reacting atoms, with H on its 8 cut bonds. A gas is its own cluster. Those runs are PySCF's, all-electron and scalar-relativistic (X2C), with density fitting and no counterpoise correction. The functionals are in x2c-TZVPPall with added diffuse functions, and the VV10 and rVV10 terms are evaluated on densities that were converged without them. CCSD(T) is on restricted Hartree–Fock orbitals in x2c-TZVPPall, with a frozen core, and without the empty natural orbitals that MP2 and HSE06 hardly fill. MP2 adds those orbitals and the step to x2c-QZVPPall with diffuse functions, without extrapolating. Whatever the cluster leaves out, such as most of a molecule's binding by dispersion, stays the hybrid's. As a test of the cut, the change from r²SCAN+rVV10 to HSE06-D3(BJ) in the barrier differs by 0.02 eV between cluster and slab, or 3% of that value. In six steps of deposition, ωB97M-V's values on a cluster lay a mean 0.07 eV (6%) from its values on the whole slab in our DFT code, mostly binding more, and 0.19 eV (25%) for one adsorption.", "zero_point_terms": "They are harmonic, from the vibrations of 7 atoms at and around the reacting bonds, with all the others held. DFT's are from central differences of 0.03 Å, which soften the turning of an X–H, so that a free H₂'s or HF's reads up to about 200i cm⁻¹. "}, "known_errors": ["For five abstractions of H from silanes and germane by H or Br atoms in the gas, whose measured activation energies are 0.03 to 0.22 eV, r²SCAN+rVV10 and HSE06-D3(BJ) gave no barrier, and CCSD(T) on r²SCAN+rVV10's paths was 67% too low, so all missed our mark. These checks, and any counts of repeated searches, are from calculations in our DFT code, another code. The quickest 26 of 28 steps that were searched afresh in both codes had the same sort of outcome, though in one a search found only a part of the path. Their r²SCAN+rVV10 barriers and other energies differed by a mean 0.018 eV (under 2%), and by at most 0.05 eV but for two reaction energies (0.13 and 0.28 eV), whose searches probably found different products. The other 2 weren't compared.", "In a random 44 steps with a whole barrier, a harder search from another seed moved that by a mean 0.04 eV (3%), and lowered no highest saddle by over 0.05 eV, but in two it found only a barrier 0.3 or 0.5 eV (5 or 48%) higher. Of eight with a partial or stray path, it lowered one by 1.05 eV (75% of those barriers' mean). Of 11 with no barrier, it gave a saddle in one. ", "Energies are electronic ones, extrapolated to no smearing, with no zero-point, thermal or entropy terms and no spin–orbit coupling. They hold for this slab and coverage, and the slab's size wasn't varied for this case."], "doubts": ["Semilocal DFT spreads an unpaired electron too widely, which usually lowers a radical's barriers, and can remove them.", "This is the flat monohydride, whereas a wafer that was last cleaned in HF is rougher and richer in H."], "reacting_bonds": {"mechanism_searched": "The reacting Si atom takes Br from the molecule, whose rest leaves as a radical. Its taking H instead wasn't searched, and may be easier.", "site_and_mechanism": "directly", "bonds_to_form": ["Si49–Br80"], "bonds_to_break": ["Br80–H81"]}, "outcome": "One saddle was found on the path.", "values": [{"quantity": "barrier", "definition": "The energy of the saddle less that of the adsorbed complex. The path itself starts 0.13 eV above the latter, and no barrier between those two was calculated.", "eV": {"r²SCAN+rVV10": 0.54, "CCSD(T) on a cluster": 0.61, "HSE06-D3(BJ)": 0.61, "rev-vdW-DF2": 0.6, "RPBE": 0.67, "ωB97M-V on a cluster": 0.61}, "agreement": "The slab's 3 methods with dispersion span 0.07 eV, or 13% of r²SCAN+rVV10's value.", "zero_point_term_to_add_eV": {"r²SCAN+rVV10": -0.09}}, {"quantity": "saddle's energy from the gas", "definition": "The energy of the saddle less that of the reactants apart. It's negative where the saddle lies below the gas's level.", "eV": {"r²SCAN+rVV10": 0.24, "CCSD(T) on a cluster": 0.5, "HSE06-D3(BJ)": 0.3, "rev-vdW-DF2": 0.24, "RPBE": 0.6, "ωB97M-V on a cluster": 0.47}, "agreement": "The slab's 3 methods with dispersion agree on the sign, and span 0.06 eV, or 25% of r²SCAN+rVV10's value. RPBE, without dispersion, has the same sign as r²SCAN+rVV10.", "zero_point_term_to_add_eV": {"r²SCAN+rVV10": -0.12}}, {"quantity": "reverse barrier", "definition": "The energy of the saddle less that of the path's end.", "eV": {"r²SCAN+rVV10": 0.04, "CCSD(T) on a cluster": 0.24, "HSE06-D3(BJ)": 0.13, "rev-vdW-DF2": -0.03, "RPBE": 0.03, "ωB97M-V on a cluster": 0.24}, "agreement": "The slab's 3 methods with dispersion lie on both sides of zero, and span 0.16 eV.", "zero_point_term_to_add_eV": {"r²SCAN+rVV10": 0.0}}, {"quantity": "largest rise", "definition": "Each method's own largest rise from one state to a later one, between the reactants and the products, among the states that it calculated. In r²SCAN+rVV10 it's from the adsorbed complex to the saddle.", "eV": {"r²SCAN+rVV10": 0.54, "CCSD(T) on a cluster": 0.61, "HSE06-D3(BJ)": 0.61, "rev-vdW-DF2": 0.67, "RPBE": 0.67, "ωB97M-V on a cluster": 0.61}, "agreement": "The slab's 3 methods with dispersion span 0.13 eV, or 24% of r²SCAN+rVV10's value.", "zero_point_term_to_add_eV": {"r²SCAN+rVV10": -0.09}}, {"quantity": "adsorption energy", "definition": "The energy of the adsorbed complex less that of the reactants apart. It's negative where the gas binds, before it reacts. Only places near the reacting sites were searched.", "eV": {"r²SCAN+rVV10": -0.3, "CCSD(T) on a cluster": -0.12, "HSE06-D3(BJ)": -0.31, "rev-vdW-DF2": -0.36, "RPBE": -0.07, "ωB97M-V on a cluster": -0.15}, "agreement": "The slab's 3 methods with dispersion agree on the sign, and span 0.06 eV, or 20% of r²SCAN+rVV10's value. RPBE, without dispersion, has the same sign as r²SCAN+rVV10.", "zero_point_term_to_add_eV": {"r²SCAN+rVV10": -0.03}}, {"quantity": "reaction energy", "definition": "The energy of the products apart less that of the reactants apart. It's negative where the step releases energy. The surface after was relaxed from this path's end, and may not be in its lowest form.", "eV": {"r²SCAN+rVV10": 0.24, "CCSD(T) on a cluster": 0.21, "HSE06-D3(BJ)": 0.14, "rev-vdW-DF2": 0.32, "RPBE": 0.51, "ωB97M-V on a cluster": 0.14}, "agreement": "The slab's 3 methods with dispersion agree on the sign, and span 0.18 eV, or 75% of r²SCAN+rVV10's value. RPBE, without dispersion, has the same sign as r²SCAN+rVV10.", "zero_point_term_to_add_eV": {"r²SCAN+rVV10": -0.13}}, {"quantity": "reaction energy before anything leaves", "definition": "The energy of the path's end less that of the reactants apart.", "eV": {"r²SCAN+rVV10": 0.2, "CCSD(T) on a cluster": 0.26, "HSE06-D3(BJ)": 0.17, "rev-vdW-DF2": 0.27, "RPBE": 0.57, "ωB97M-V on a cluster": 0.23}, "agreement": "The slab's 3 methods with dispersion agree on the sign, and span 0.10 eV, or 50% of r²SCAN+rVV10's value. RPBE, without dispersion, has the same sign as r²SCAN+rVV10.", "zero_point_term_to_add_eV": {"r²SCAN+rVV10": -0.12}}, {"quantity": "desorption energy of what leaves", "definition": "The energy of the products apart less that of the path's end. It includes the surface's relaxation afterwards, and no barrier to it was searched for.", "eV": {"r²SCAN+rVV10": 0.03, "CCSD(T) on a cluster": -0.05, "HSE06-D3(BJ)": -0.02, "rev-vdW-DF2": 0.04, "RPBE": -0.06, "ωB97M-V on a cluster": -0.09}, "agreement": "The slab's 3 methods with dispersion lie on both sides of zero, and span 0.06 eV. CCSD(T) on a cluster has the opposite sign to r²SCAN+rVV10. ωB97M-V on a cluster has the opposite sign to r²SCAN+rVV10.", "zero_point_term_to_add_eV": {"r²SCAN+rVV10": -0.02}}], "rate_constants": {"about": "log₁₀ of rates in s⁻¹ over one saddle at one site, by harmonic transition-state theory. Each takes its method's energies, and r²SCAN+rVV10's quantum vibrations of the atoms that the zero-point terms cover, with those under 50 cm⁻¹ raised to that. The spread is that of the methods with dispersion. It isn't the whole error, since tunnelling, other paths, anharmonic motion and the other atoms' entropy are left out. None is given where a barrier is too low for the theory, or from a molecule that the method binds by under 3kT. They haven't been checked against measurements, and aren't rates of growth or etching.", "tables": [{"of": "From the gas over the saddle. It's for a free site and an ideal gas at 1 Torr, and holds while adsorbed molecules mostly desorb again. None is given where they would mostly fill the site.", "rates": [{"celsius": 25, "log10_per_second": {"r²SCAN+rVV10": 1.2, "CCSD(T) on a cluster": -3.1, "HSE06-D3(BJ)": 0.2, "rev-vdW-DF2": 1.2, "RPBE": -4.8, "ωB97M-V on a cluster": -2.6}, "spread_in_decades": 4.3}, {"celsius": 250, "log10_per_second": {"r²SCAN+rVV10": 2.5, "CCSD(T) on a cluster": 0.0, "HSE06-D3(BJ)": 1.9, "rev-vdW-DF2": 2.5, "RPBE": -1.0, "ωB97M-V on a cluster": 0.3}, "spread_in_decades": 2.5}, {"celsius": 600, "log10_per_second": {"r²SCAN+rVV10": 3.4, "CCSD(T) on a cluster": 1.9, "HSE06-D3(BJ)": 3.0, "rev-vdW-DF2": 3.3, "RPBE": 1.3, "ωB97M-V on a cluster": 2.0}, "spread_in_decades": 1.5}]}, {"of": "From the adsorbed complex over the saddle. The molecule can desorb instead, so this doesn't rank gases by how readily they react.", "rates": [{"celsius": 25, "log10_per_second": {"r²SCAN+rVV10": 5.5, "CCSD(T) on a cluster": 4.3, "HSE06-D3(BJ)": 4.3, "rev-vdW-DF2": 4.5, "RPBE": 3.3, "ωB97M-V on a cluster": 4.3}, "spread_in_decades": 1.2}, {"celsius": 250, "log10_per_second": {"r²SCAN+rVV10": 9.1, "CCSD(T) on a cluster": 8.4, "HSE06-D3(BJ)": 8.4, "rev-vdW-DF2": 8.5, "RPBE": null, "ωB97M-V on a cluster": 8.4}, "spread_in_decades": 0.7}, {"celsius": 600, "log10_per_second": {"r²SCAN+rVV10": 11.0, "CCSD(T) on a cluster": null, "HSE06-D3(BJ)": 10.6, "rev-vdW-DF2": 10.7, "RPBE": null, "ωB97M-V on a cluster": null}}]}]}, "notes": ["A separate search over sites and conformers found no product of this equation alone that lies more than 0.05 eV below this path's."], "states": {"about": "All of these are r²SCAN+rVV10's, unless a key names another method. An atom's number is its place in the cell, and a bonded neighbour is any atom within about 1.3 times the sum of the covalent radii, which at a saddle can be a mere contact. Energies count from the surface before the step, with any arriving gas far away. An imaginary wavenumber is from DFT's curvature along a direction that the optimiser's model gave, so its size is roughly a lower limit. Stiff vibrations are the harmonic ones above 1300 cm⁻¹, of the atoms around the reacting bonds alone. An atom's moment is that within its Voronoi cell. A slab's gap and edges are those of the whole thin slab at its k-points, surface states and underside included, so they aren't the material's own. Those points omit Γ, so they can overstate even the slab's gap, and serve only to compare states. Where a molecule has no bound empty level, its LUMO is a state of its box. The dipole is the whole cell's, and is positive where its positive end is on top. Bader's charges are left out where their basins were doubtful, and on a slab with covalent bonds between like atoms, where their signs can mislead. Hirshfeld's are on another scale, and are usually several times smaller. ", "in_order": [{"state": "the surface before the step", "is": "a minimum", "stiff_vibrations_per_cm": [2159], "bonded_neighbours_Å": {"Si49": "Si48 2.34, Si41 2.34, Si52 2.40"}, "hirshfeld_charges_e": {"Si49": 0.01}, "moments_muB": {"cell": 1.0, "Si49": 0.67}, "gap_eV": {"r²SCAN+rVV10": 1.12, "HSE06-D3(BJ)": 1.47}, "band_edges_from_the_vacuum_eV": {"r²SCAN+rVV10": {"highest_filled": -5.1, "lowest_empty": -3.97}, "HSE06-D3(BJ)": {"highest_filled": -5.29, "lowest_empty": -3.82}}, "dipole_e_Å": 0.03}, {"state": "the arriving gas", "is": "a molecule of HBr", "lengths_Å": {"Br80–H81": 1.42}, "stiff_vibrations_per_cm": [2650], "bonded_neighbours_Å": {"Br80": "H81 1.42", "H81": "Br80 1.42"}, "hirshfeld_charges_e": {"Br80": -0.09, "H81": 0.09}, "homo_lumo_gap_eV": {"r²SCAN+rVV10": 6.77, "HSE06-D3(BJ)": 7.31}}, {"state": "the adsorbed complex", "is": "a minimum off the path, the lowest that was found with the gas whole, which may lie at another site", "energy_eV": -0.3, "lengths_Å": {"Br80–H81": 1.55, "H81–Si49": 1.9, "Br80–Si49": 3.44}, "stiff_vibrations_per_cm": [2168], "bonded_neighbours_Å": {"Si49": "H81 1.90, Si48 2.34, Si41 2.34, Si52 2.39", "Br80": "H81 1.55", "H81": "Br80 1.55, Si49 1.90"}, "hirshfeld_charges_e": {"Si49": 0.05, "Br80": -0.12, "H81": -0.01}, "moments_muB": {"cell": 1.0, "Si49": 0.32, "Br80": 0.23, "H81": 0.18}, "gap_eV": {"r²SCAN+rVV10": 0.86, "HSE06-D3(BJ)": 1.27}, "dipole_e_Å": -0.27, "other_bonds_since_the_reactants": "Si49–H81 formed"}, {"state": "the path's start", "is": "a minimum", "energy_eV": -0.17, "lengths_Å": {"Si49–Br80": 3.45, "Br80–H81": 1.43}}, {"state": "the saddle", "is": "a saddle", "energy_eV": 0.24, "lengths_Å": {"Si49–Br80": 2.36, "Br80–H81": 1.9}, "angles_deg": {"H81–Br80–Si49": 177}, "imaginary_wavenumber_per_cm": 324, "stiff_vibrations_per_cm": [2166], "bonded_neighbours_Å": {"Si49": "Si48 2.35, Si41 2.35, Si52 2.41, Br80 2.36", "Br80": "Si49 2.36", "H81": "none"}, "hirshfeld_charges_e": {"Si49": 0.07, "Br80": -0.08, "H81": -0.02}, "moments_muB": {"cell": 1.0, "H81": 0.68, "Si49": 0.19}, "gap_eV": {"r²SCAN+rVV10": 1.56, "HSE06-D3(BJ)": 1.97}, "dipole_e_Å": -0.15}, {"state": "the path's end", "is": "a minimum", "energy_eV": 0.2, "lengths_Å": {"Si49–Br80": 2.26, "Br80–H81": 2.53}, "stiff_vibrations_per_cm": [2166], "bonded_neighbours_Å": {"Si49": "Br80 2.26, Si41 2.35, Si48 2.35, Si52 2.41", "Br80": "Si49 2.26", "H81": "none"}, "hirshfeld_charges_e": {"Si49": 0.08, "Br80": -0.09, "H81": -0.01}, "moments_muB": {"cell": 1.0, "H81": 0.93}, "gap_eV": {"r²SCAN+rVV10": 1.66, "HSE06-D3(BJ)": 2.1}, "dipole_e_Å": -0.13}, {"state": "the surface after the step", "is": "a minimum", "lengths_Å": {"Si49–Br80": 2.25}, "stiff_vibrations_per_cm": [2165], "bonded_neighbours_Å": {"Si49": "Br80 2.25, Si41 2.35, Si48 2.35, Si52 2.41", "Br80": "Si49 2.25"}, "hirshfeld_charges_e": {"Si49": 0.08, "Br80": -0.09}, "gap_eV": {"r²SCAN+rVV10": 1.67, "HSE06-D3(BJ)": 2.1}, "band_edges_from_the_vacuum_eV": {"r²SCAN+rVV10": {"highest_filled": -5.46, "lowest_empty": -3.78}, "HSE06-D3(BJ)": {"highest_filled": -5.71, "lowest_empty": -3.61}}, "dipole_e_Å": -0.09}, {"state": "the leaving gas", "is": "an atom of H", "bonded_neighbours_Å": {"H81": "none"}, "hirshfeld_charges_e": {"H81": 0.0}, "moments_muB": {"molecule": 1.0, "H81": 1.0}}]}, "structures": {"about": "Positions in Å of the reacting groups and the atoms that hold them, with the vacuum along +z. The minima and saddles are r²SCAN+rVV10's. The slab is periodic in its plane, so two bonded atoms may be printed a cell apart.", "the path's start": "Si41 4.15 6.73 13.72; Si48 1.42 4.00 13.72; Si49 3.25 4.90 14.87; Si52 4.94 3.21 14.93; Br80 2.50 7.00 17.51; H81 2.06 8.00 18.43", "the saddle": "Si41 4.16 6.73 13.71; Si48 1.42 3.99 13.71; Si49 3.23 4.92 14.88; Si52 4.93 3.22 14.94; Br80 2.57 5.56 17.06; H81 1.96 6.10 18.77", "the path's end": "Si41 4.16 6.73 13.71; Si48 1.42 3.99 13.71; Si49 3.23 4.92 14.88; Si52 4.93 3.22 14.94; Br80 2.64 5.50 16.99; H81 1.88 6.40 19.23"}, "run_times": ["search for the step's paths with the learned potential PET-MAD and D3(BJ) (81 atoms): 1,478 s on 16 vCPUs (AMD EPYC).", "starts for a second search with the learned potential PET-MAD and D3(BJ) (81 atoms): 227 s on 8 vCPUs (AMD EPYC).", "searches for saddles and their ends with a learned potential, and not DFT (81 atoms): 39 s on one shared H100.", "single points on a second search's paths with the learned potential PET-MAD and D3(BJ) (81 atoms): 28 s on 4 vCPUs (Intel Xeon).", "search for the lowest product with the learned potential PET-MAD and D3(BJ) (81 atoms): 128 s on 16 vCPUs (AMD EPYC).", "first guesses at the step's saddles with the learned potential PET-MAD and D3(BJ) (81 atoms): 272 s on 16 vCPUs (AMD EPYC).", "relaxations with a learned potential, and not DFT (80 atoms): 9 s on one shared H100.", "checks of the proposed structures with the learned potential PET-MAD and D3(BJ) (81 atoms): 19 s on 8 vCPUs (Intel Xeon).", "single points of a molecule or a capped cluster in HSE06-D3(BJ), ωB97M-V, r²SCAN+rVV10, in a triple-zeta basis, in PySCF, 7 runs (1 to 15 atoms): 7 to 277 s each on 8 vCPUs (AMD EPYC, Intel Xeon).", "CCSD(T) of a molecule or a capped cluster in a triple-zeta basis, with MP2 in a quadruple-zeta one, in PySCF, 4 runs (13 to 15 atoms): 189 to 757 s each on 16 vCPUs (AMD EPYC, Intel Xeon).", "CCSD(T) of a molecule or a capped cluster in a triple-zeta basis, with MP2 in a quadruple-zeta one, in PySCF, 3 runs (1 to 14 atoms): 4 to 228 s each on 8 vCPUs (AMD EPYC, Intel Xeon)."]}